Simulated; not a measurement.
{"formula": "Sr2VCl6", "space_group": "P2_1/c", "property": "magnetic ordering temperature, exchange couplings and magnons", "method": {"name": "r²SCAN+U+rVV10 (U = 1 eV on V) fit to collinear orders' energies, with a classical Monte Carlo", "program": "The DFT code and UppASD 6.0.2", "known_error": "On oxides and fluorides with a U it was mostly too low, and came within a quarter of the measured ordering temperature for 7 of 9 in our first test but only 1 of 11 in a second, where it gave 0.1 to 2 times the measured one, and it was far too high for a ferromagnetic iodide."}, "notes": ["These values belong to the calculated collinear order, which may well not be the real one, and another order would have others.", "The couplings are from the energies of collinear orders, with the relaxed crystal held. 15 runs were made, in cells of up to 36 atoms. The k-meshes have 12 to 24 points.", "The model leaves out anisotropy, which can hold a collinear order against a small gain.", "The Curie–Weiss temperature is much rougher than an ordering temperature, and can have the wrong sign where couplings compete.", "A coupling's neighbours are the number of such pairs that an atom of its first site has, on average.", "With the same couplings, quantum spins S would have mean-field and Curie–Weiss temperatures (S + 1)/S times as large as these classical ones.", "With a U the couplings and magnons may still be too strong. Classical spins order too low, which can hide that in the temperature.", "The remaining notes are on the crystal's structure and ground state.", "In our tests on five chlorides and bromides, the gap in r²SCAN with a U was up to 1.5 eV too narrow.", "r²SCAN+U+rVV10 can choose the wrong magnetic order, or give one to a crystal that really has none."], "caution": "Some of these results are doubtful; see the notes after them.", "values": {"curie_temperature_K": null, "mean_field_temperature_K": null, "curie_weiss_temperature_K": -0.13, "model_keeps_the_order": false, "magnon_bandwidth_meV": null, "mean_spins_with_what_they_induce_μB": {"V": 3.0}, "chief_couplings": [{"pair": "V–V", "distance_Å": 6.42, "neighbours": 2, "J_meV": 0.03}, {"pair": "V–V", "distance_Å": 6.71, "neighbours": 4, "J_meV": -0.02}, {"pair": "V–V", "distance_Å": 7.49, "neighbours": 2, "J_meV": -0.02}]}, "structure": {"cell": {"a": 6.415, "b": 7.493, "c": 11.127, "beta": 123.93}, "sites": [["Sr", "4e", 0.2844, 0.1082, 0.7454], ["V", "2a", 0, 0, 0], ["Cl", "4e", 0.144, 0.0273, 0.2558], ["Cl", "4e", 0.212, 0.7015, 0.0547], ["Cl", "4e", 0.378, 0.1675, 0.0543]], "relaxed_in": "r²SCAN+U+rVV10 (U = 1 eV on V)", "starting_structure": "a calculated one from the Alexandria database"}, "ground_state": {"method": "r²SCAN+U+rVV10", "program": "dft", "energy_above_hull_meV_per_atom": 0, "magnetic_order": "ferromagnetic", "kind_of_order_is_decided_in_this_method": false}, "notes_on_the_results": {"notes": ["They are fitted to E = −Σ J e·e over pairs of unit vectors, so a positive J favours parallel spins. There are 5 couplings, out to 9.2 Å, which take in those of longer bonds. Of the couplings, 2 are too small to tell from none, and taken as none. The fit misses the energies by 0.01 meV per spin, where those energies span 0.13 meV per spin. One of the orders lies 0.07 meV per spin below the calculated order.", "All of one atom's couplings add up to: V −0.03 meV.", "Cooled in UppASD, the model ends in a spiral with a period of about 11 Å, 0.07 meV per spin below this order. In that state the V–V pairs at 6.71 Å that are parallel in this order have a mean cosine of −0.50, and the V–V pairs at 7.49 Å that are parallel in this order have a mean cosine of −0.50.", "In a classical Monte Carlo (UppASD) the cooled state orders at 0.25 K, against 0.44 K in mean field. Since that state isn't the collinear order that was calculated, neither of its temperatures is given as a value.", "The remaining notes are on the crystal's structure and ground state.", "The magnetic order is undecided, since the lowest states are too close to rank with confidence.", "The gap depends on the order: in r²SCAN+U+rVV10 and on the same k-points, another state, with opposed spins and no net moment, has a gap that is 0.12 eV wider."]}, "run_times": {"this_property": ["r²SCAN+U+rVV10 single point, 15 runs (spin-polarised): from 9 s (18 atoms, 24 k-points) to 35 s (36 atoms, 12 k-points) on 16 vCPUs (Intel Xeon), summing to 5.5 min.", "UppASD, classical Heisenberg Monte Carlo temperature scan with the model's ground state (2 spins and 8 couplings per cell, supercells of some thousands of spins): 21 s on 16 vCPUs (Intel Xeon).", "Together these used 94 vCPU-minutes."]}}